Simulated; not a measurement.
{"formula": "EuMg(CO3)2", "space_group": "R-3", "property": "electric field gradients and quadrupole couplings", "method": {"name": "r²SCAN", "program": "dft", "known_error": "In our tests on 74 crystals, none a known magnet or with a U, 83 quadrupole couplings lay typically 10% from the measured ones, but small ones can be far off, and in four salts with nearly degenerate d orbitals Fe's Mössbauer splittings were mostly 1.6 to 3 times too large."}, "notes": ["The gradients are for atoms at rest. Vzz is the tensor's principal value of largest size. A coupling is the size of eQVzz/h, for the isotope's tabulated quadrupole moment Q (Stone, IAEA, INDC(NDS)-0833, 2021).", "Spin–orbit coupling is left out, which can move the gradients at and beside Eu. In our tests it moved some heavy elements' by next to nothing, and Bi's in Bi₂Se₃ by over half.", "We haven't compared a gradient at Eu with measurement, so the known error doesn't cover it.", "The gradients are those of the magnetic state, whose order, uneven filling of the orbitals or slight distortion can give a site a gradient or an asymmetry that the structure's symmetry forbids. Where it makes a site's atoms differ, the largest is given. An NQR line leaves out the hyperfine field of that order, which would split it.", "The remaining notes are on the crystal's structure and ground state.", "r²SCAN can make the volume of a compound of divalent Eu 5% too small.", "r²SCAN puts europium's filled 4f states too high, so the real gap may be much wider than r²SCAN's.", "r²SCAN can choose the wrong magnetic order, or give one to a crystal that really has none."], "caution": "Some of these results are doubtful; see the notes after them.", "structure": {"cell": {"a": 4.91, "c": 16.433}, "sites": [["Eu", "3a", 0, 0, 0], ["Mg", "3b", 0, 0, 0.5], ["C", "6c", 0, 0, 0.2398], ["O", "18f", 0.0467, 0.4401, 0.9081]], "relaxed_in": "r²SCAN", "starting_structure": "a calculated one from the Open Quantum Materials Database"}, "values": {"sites": {"Eu": {"Vzz_1e21_V_per_m2": -5.5, "asymmetry": 0.0, "isotope": "151Eu", "quadrupole_coupling_size_MHz": 120, "highest_NQR_line_MHz": 36.0}, "Mg": {"Vzz_1e21_V_per_m2": -0.027, "asymmetry": 0.0, "Vzz_axis": "along c", "isotope": "25Mg", "quadrupole_coupling_size_MHz": 0.128, "highest_NQR_line_MHz": 0.038}, "C": {"Vzz_1e21_V_per_m2": 3.02, "asymmetry": 0.0}, "O": {"Vzz_1e21_V_per_m2": 12.3, "asymmetry": 0.95, "isotope": "17O", "quadrupole_coupling_size_MHz": 7.6, "highest_NQR_line_MHz": 2.03}}}, "ground_state": {"method": "r²SCAN", "program": "dft", "energy_above_hull_meV_per_atom": 13, "magnetic_order": "ferromagnetic", "kind_of_order_is_decided_in_this_method": false}, "notes_on_the_results": {"notes": ["Where the asymmetry is near 1, Vzz's sign and axis say little.", "The remaining notes are on the crystal's structure and ground state.", "The magnetic order is undecided, since the lowest states are too close to rank with confidence.", "The gap depends on the order: in r²SCAN and on the same k-points, another state, with opposed spins and no net moment, has a gap that is 0.11 eV wider."]}, "run_times": {"this_property": ["r²SCAN single point with electric field gradients (10 atoms, 8×8×8 k-mesh, spin-polarised): 17 s on 16 vCPUs (Intel Xeon)."]}}